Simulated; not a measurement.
{"formula": "Na4Ni7(PO4)6", "space_group": "Cm", "property": "relaxed structure and formation energy", "method": {"name": "r²SCAN+U (U = 2.4 eV on Ni)", "program": "dft", "known_error": "On oxides and halides with a U in our tests, it missed measured formation enthalpies by 0.03 eV per atom and volumes by 1% on average. Its competing phases and elements may have used any of our builds. Put on one zero, their energies agreed within 0.13 meV per atom in nine of ten, but about one magnetic run in fifty ended in another state."}, "notes": ["A learned potential took the relaxation's first steps, and DFT finished it. No distortion of lower symmetry was looked for, except any that an order of spins or orbitals brings, so the crystal may be unstable against one.", "The hull is built from a list of measured and predicted phases of these elements, in the same method. Most of those were relaxed by a learned potential and then loosely by DFT, which in a few left the potential's cell as it was.", "The energies of the metals with a U, and of O₂, F₂ and Cl₂, each have a shift that is fitted to measured formation enthalpies.", "A label such as Na1 counts that element's sites, in the structure's order.", "The formation energy is relative to bcc Na, Ni's fitted energy, black P (measured enthalpies usually start from red P or else from white P, which lies higher) and O₂'s fitted energy.", "Our list of phases has no other structure of this formula, so none was compared.", "Its gap is called direct or indirect in the zone of the magnetic cell, which is twice as large as the crystal's primitive cell and folds its bands.", "In our tests on oxides of divalent Mn or Ni, the gap in r²SCAN with a U was mostly too narrow, by up to 1.8 eV.", "r²SCAN+U can choose the wrong magnetic order, or give one to a crystal that really has none."], "values": {"formation_energy_eV_per_atom": -2.135, "energy_above_hull_meV_per_atom": 2, "band_gap_eV": 3.53, "gap_is_direct": true, "least_direct_gap_eV": 3.53, "density_g_per_cm3": 3.85, "volume_Å3_per_atom": 11.27, "magnetic_order": "antiferromagnetic", "kind_of_order_is_decided_in_this_method": true, "net_moment_μB_per_formula_unit": 0.0, "dimensions_of_bonding": 3, "is_polar": true, "nearest_neighbours_Å": {"P–O": 1.5, "Ni–O": 2.0, "Na–O": 2.34}, "neighbours": {"Na1": "6 O (5 at 2.41 to 2.60 and 1 at 3.03 Å) [1 more O at 3.27 Å]", "Na2": "7 O (6 at 2.46 to 2.59 and 1 at 3.05 Å) [2 more O at 3.23 Å]", "Na3": "9 O at 2.34 to 3.15 Å and 1 Ni at 3.13 Å [1 more O at 3.56 Å]", "Ni1, Ni2 and Ni4": "6 O at 2.00 to 2.18 Å [NiO₆ octahedron, angles 70 to 102°]", "Ni3": "6 O at 2.03 to 2.33 Å [NiO₆ octahedron, uneven bonds, angles 69 to 104°]", "P1, P2, P3 and P4": "4 O at 1.50 to 1.58 Å", "O1 and O7": "1 P at 1.50 to 1.51 Å, 1 Ni at 2.00 to 2.13 Å (P–O–Ni 127 to 145°) and 1 Na at 2.41 to 2.60 Å", "O2": "1 P at 1.51 Å, 1 Ni at 2.10 Å (P–O–Ni 126°) and 3 Na (2 at 2.99 and 1 at 3.05 Å)", "O3": "1 P at 1.56 Å, 2 Ni at 2.33 Å and 3 Na (2 at 2.60 and 1 at 3.03 Å)", "O4": "1 P at 1.55 Å, 2 Ni at 2.28 Å and 2 Na at 3.00 Å", "O5": "1 P at 1.56 Å, 2 Ni at 2.03 Å and 2 Na at 3.15 and 3.23 Å", "O6": "1 P at 1.54 Å and 2 Ni at 2.03 and 2.05 Å", "O8, O9, O10, O11 and O14": "1 P at 1.56 to 1.58 Å, 2 Ni at 2.01 to 2.18 Å and 1 Na at 2.34 to 2.53 Å", "O12": "1 P at 1.52 Å, 1 Ni at 2.01 Å (P–O–Ni 141°) and 2 Na at 2.49 and 2.59 Å", "O13": "1 P at 1.54 Å, 2 Ni at 2.06 and 2.07 Å and 1 Na at 2.76 Å"}, "shortest_distances_of_other_pairs_Å": {"Ni–Ni": 3.01, "Na–P": 3.07, "Na–Na": 3.5}, "lowest_mixture_of_other_formulas": [{"formula": "NaNiPO4", "space_group": "Pnma", "share_of_atoms": 0.683, "formation_energy_eV_per_atom": -2.202, "structure_is_from": "the Materials Project"}, {"formula": "Ni3(PO4)2", "space_group": "P2_1/c", "share_of_atoms": 0.317, "formation_energy_eV_per_atom": -1.996, "structure_is_from": "the Materials Project"}], "energy_above_that_mixture_meV_per_atom": 2}, "measured": ["Measured at an unlisted temperature: a = 10.550 Å, b = 13.985 Å, c = 6.398 Å and β = 104.87° (Moring and Kostiner, Journal of Solid State Chemistry 62, 105, 1986; COD 1530436). The relaxed volume is 1.3% larger. In the measured cell, the relaxed fractional coordinates put every atom within 0.08 Å of its measured place.", "Measured: volume 11.13 Å³/atom (diffraction)."], "structure": {"cell": {"a": 10.624, "b": 13.968, "c": 6.443, "beta": 104.84}, "sites": [["Na", "2a", 0, 0, 0], ["Na", "2a", 0.3472, 0, 0.0617], ["Na", "4b", 0.1604, 0.3747, -0.0024], ["Ni", "2a", 0.2733, 0, 0.5393], ["Ni", "4b", 0.1034, 0.188, 0.7202], ["Ni", "4b", 0.2728, 0.3752, 0.5374], ["Ni", "4b", 0.4435, 0.194, 0.357], ["P", "2a", 0.5821, 0, 0.5739], ["P", "2a", 0.9605, 0, 0.4966], ["P", "4b", 0.1799, 0.1887, 0.2587], ["P", "4b", 0.3663, 0.1922, 0.8217], ["O", "2a", 0.0698, 0, 0.3873], ["O", "2a", 0.4744, 0, 0.6875], ["O", "2a", 0.7186, 0, 0.7384], ["O", "2a", 0.8211, 0, 0.3436], ["O", "4b", 0.0815, 0.41, 0.4312], ["O", "4b", 0.0851, 0.2029, 0.4005], ["O", "4b", 0.1048, 0.1696, 0.0294], ["O", "4b", 0.2691, 0.1072, 0.7514], ["O", "4b", 0.2695, 0.2804, 0.2884], ["O", "4b", 0.2732, 0.2813, 0.79], ["O", "4b", 0.2813, 0.1063, 0.3286], ["O", "4b", 0.4438, 0.1698, 0.0492], ["O", "4b", 0.4631, 0.2065, 0.6823], ["O", "4b", 0.463, 0.4116, 0.6464]], "relaxed_in": "r²SCAN+U (U = 2.4 eV on Ni)", "before_relaxation": {"source": "a measured one from the Crystallography Open Database", "space_group": "Cm", "cell": {"a": 10.55, "b": 13.985, "c": 6.398, "beta": 104.87}, "sites": [["Na", "2a", 0, 0, 0], ["Na", "2a", 0.3485, 0, 0.0585], ["Na", "4b", 0.1678, 0.3763, 0.0015], ["Ni", "2a", 0.2811, 0, 0.5371], ["Ni", "4b", 0.1101, 0.1874, 0.7184], ["Ni", "4b", 0.2809, 0.3735, 0.5372], ["Ni", "4b", 0.4509, 0.1935, 0.355], ["P", "2a", 0.5884, 0, 0.5716], ["P", "2a", 0.9665, 0, 0.4934], ["P", "4b", 0.1871, 0.1888, 0.2571], ["P", "4b", 0.3738, 0.1919, 0.8209], ["O", "2a", 0.0805, 0, 0.3952], ["O", "2a", 0.485, 0, 0.6933], ["O", "2a", 0.7276, 0, 0.7409], ["O", "2a", 0.8318, 0, 0.3417], ["O", "4b", 0.0867, 0.4103, 0.4262], ["O", "4b", 0.0882, 0.204, 0.3897], ["O", "4b", 0.1135, 0.172, 0.0244], ["O", "4b", 0.2772, 0.1057, 0.7525], ["O", "4b", 0.2773, 0.2785, 0.2917], ["O", "4b", 0.2811, 0.2811, 0.7926], ["O", "4b", 0.289, 0.1081, 0.3327], ["O", "4b", 0.4518, 0.1682, 0.0449], ["O", "4b", 0.4676, 0.2063, 0.6724], ["O", "4b", 0.468, 0.4114, 0.6408]]}}, "notes_on_the_results": {"notes": ["Through its 6 O, Na1 shares edges with 4 Ni and 1 P, and corners with 4 Na (Na–O–Na 90 to 166°), 1 Ni and 4 P. Through its 7 O, Na2 shares a face with 1 Ni, edges with 2 Na, 3 Ni and 2 P, and corners with 2 Ni and 3 P. Through its 9 O, Na3 shares faces with 1 Na and 2 Ni, edges with 1 Na, 2 Ni and 3 P, and corners with 2 Na, 5 Ni and 3 P. Through its 6 O, each Ni shares a face with 0 to 1 Na, edges with 1 to 2 Na, 0 to 1 Ni and 0 to 2 P, and corners with 1 to 3 Na, 3 to 4 Ni (Ni–O–Ni 111 to 123°) and 2 to 6 P. Through its 4 O, each P shares edges with 1 to 2 Na and 1 to 2 Ni, and corners with 1 to 4 Na and 3 to 5 Ni.", "The relaxed crystal is itself among the listed phases, one from the Materials Project, and the Materials Project or the COD lists a sample in its space group.", "Occupations of the d shells' natural orbitals, out of 1 for each spin, with U = 2.4 eV on Ni: Ni1, majority 1.00 × 4, 0.99 and minority 1.00 × 3, 0.13, 0.11; Ni2, majority 1.00 × 4, 0.99 and minority 1.00 × 3, 0.13 × 2; Ni3, majority 1.00 × 5 and minority 1.00 × 3, 0.14, 0.11; Ni4, majority 1.00 × 5 and minority 1.00 × 3, 0.13, 0.12."]}, "run_times": {"relaxation_and_ground_state": ["The learned potential PET-OMat, first guess at the structure, which DFT may not use (41 atoms): 19 s on 4 vCPUs (Intel Xeon).", "r²SCAN+U single point, 56 runs (spin-polarised): from 16 s (41 atoms, 24 k-points, light settings) to 84 s (82 atoms, 48 k-points) on 16 vCPUs (AMD EPYC), summing to 25 min.", "r²SCAN+U single point (41 atoms, 24 k-points, light settings): 34 s on 4 vCPUs (AMD EPYC).", "r²SCAN+U relaxation (41 atoms, 24 k-points, spin-polarised, 6 steps): 38 s on 16 vCPUs (AMD EPYC).", "r²SCAN+U single point with band energies, 2 runs (82 atoms, 48 k-points, spin-polarised): 2.6 min (bands at 21 k-points) and 5.0 min (bands at 56 k-points) on 16 vCPUs (AMD EPYC).", "Together these used 8.8 vCPU-hours."]}}